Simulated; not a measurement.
{"property": "migration barrier of a dopant or an impurity", "host": "Rh", "host_structure": "fcc", "guest": "Mg", "defect": "Mg on a site of Rh, paired with a vacancy of Rh", "definition": "The highest point of the lowest path that was found on which the guest can travel without end in at least one direction, counted from the defect's lowest form (a form is a relaxed local minimum). As for diffusion in equilibrium, the path needn't pass through that form, though a guest that starts there has to get out of it first. Only paths on which the vacancy stays within 3.9 Å of the guest's site count, so the path has any way that the vacancy needs round the guest as well as their exchange. It leaves out the energy to form the vacancy.", "method": "Plane-wave PAW DFT in our DFT code, on the host's r²SCAN lattice, with the supercell fixed and all atoms free. Forms were relaxed from many starts and joined by climbing-image elastic bands, in r²SCAN at 420 eV, in 108 sites with 2×2×2 k-points. In all it took 7 relaxations and 9 bands in r²SCAN. r²SCAN's barrier is from single points on the deciding structures, at 520 eV with 4×4×4 k-points. It has no spin polarisation. There is no zero-point, thermal, spin–orbit or added dispersion term.", "known_errors": "r²SCAN missed 10 measured activation energies of solutes in Cu and Al by 0.23 eV on average (at worst 0.56 too low). No other host was checked. The search can miss a lower form or path. A second one, with other random starts and twice the effort, moved 3 of 97 barriers by over 0.1 eV. VASP, on the same structures, came within 0.02 eV of 18 r²SCAN barriers of closed-shell defects in hosts with a gap, on average, and 0.11 at worst.", "migration_barrier_eV": {"r2SCAN": 1.9}, "r2SCAN_barrier_is_for_travel": "in all three dimensions", "highest_hop_in_which_the_guest_moves": {"top_over_the_lowest_form_eV": {"r2SCAN": 0.67}, "top_over_its_own_lower_end_in_r2SCAN_as_relaxed_eV": 0.66}, "diffusion_by_thermal_vacancies": {"about": "The activation energy is the formation energy, less the binding (positive if they attract), plus the migration barrier, all in r²SCAN.", "r2SCAN_vacancy_formation_eV": 1.81, "r2SCAN_binding_of_the_lowest_pair_eV": 0.01, "r2SCAN_activation_energy_eV": 3.69}, "directions": {"about": "These are r²SCAN's as relaxed, and those by extent count from form A. Directions and planes are in the conventional cell, and stand for their equivalents, which together may span more dimensions than one path does. All but the lowest had a lighter search, and so are upper bounds.", "r2SCAN_barriers_by_extent_of_travel_eV": {"in all three dimensions": 1.78}}, "path": {"about": "Structures and energies here are r²SCAN's as relaxed, before the final single points, and energies count from form A. A letter stands for all of a form's copies by symmetry, and a hop may be taken either way. Up to five of the lowest forms are listed, with those on the path. Other atoms than those named may lie well off their sites.", "forms": {"A": {"r2SCAN_energy_eV": 0.0, "is": "Mg on a site of Rh, with a site of Rh empty 2.7 Å from its own. Nearest to the guest are 11 Rh at 2.65 to 2.83 Å."}, "B": {"r2SCAN_energy_eV": 0.17, "is": "Mg on a site of Rh, with a site of Rh empty 3.8 Å from its own. Nearest to the guest are 12 Rh at 2.70 to 2.71 Å."}}, "hops": [{"hop": 1, "between": ["A", "B"], "largest_moves": "Rh by 2.6 Å", "r2SCAN_energies_along_it_eV": [0.0, 0.37, 1.37, 1.78, 1.44, 0.54, 0.17], "is_the_highest": true}, {"hop": 2, "between": ["A", "A"], "largest_moves": "Mg by 2.4 Å", "r2SCAN_energies_along_it_eV": [0.0, 0.17, 0.53, 0.66, 0.51, 0.17, 0.0]}], "a_sequence_of_hops_that_repeats": [1, 1, 2], "at_the_highest_saddle": "Nearest to the guest are 12 Rh at 2.67 to 2.89 Å."}, "r2SCAN_as_relaxed_by_sites_in_the_supercell_eV": {"108": 1.78}, "structures": {"about": "The cells are the host's r²SCAN ones. The atoms are those within 4.5 Å of the guest, in Å from it, as r²SCAN relaxed them. The saddle needn't lie beside the lowest form.", "space_group": "Fm-3m (225)", "conventional_cell_ang": [[3.8, 0.0, 0.0], [0.0, 3.8, 0.0], [0.0, 0.0, 3.8]], "supercell_ang": [[0.0, 0.0, 11.4], [11.4, 0.0, 0.0], [0.0, 11.4, 0.0]], "lowest_form": ["Mg 0.00 0.00 0.00", "Rh 1.81 -0.10 1.94", "Rh -0.10 1.81 -1.94", "Rh -0.10 1.81 1.94", "Rh 1.81 -0.10 -1.94", "Rh 1.80 -2.00 0.00", "Rh -2.00 1.80 0.00", "Rh -0.11 -2.01 -1.90", "Rh -0.11 -2.01 1.90", "Rh -2.01 -0.11 1.90", "Rh -2.01 -0.11 -1.90", "Rh -2.00 -2.00 0.00", "Rh 3.63 -0.08 0.00", "Rh -0.08 3.63 0.00", "Rh -0.11 -0.11 3.78", "Rh -0.11 -0.11 -3.79", "Rh -0.11 -3.89 0.00", "Rh -3.90 -0.11 0.00", "Rh 3.66 1.79 -1.87", "Rh 3.66 1.79 1.87", "Rh 1.79 3.66 -1.87", "Rh 1.79 3.66 1.87"], "highest_saddle": ["Mg 0.00 0.00 0.00", "Rh 1.84 -0.07 -1.93", "Rh 1.84 -0.07 1.93", "Rh -1.90 1.88 0.00", "Rh 1.83 -1.98 0.00", "Rh -0.10 1.80 2.05", "Rh -0.10 1.80 -2.05", "Rh -1.98 -0.08 -1.91", "Rh -1.98 -0.08 1.91", "Rh -0.08 -1.99 -1.90", "Rh -0.08 -1.99 1.90", "Rh -1.98 -1.98 0.00", "Rh 0.92 2.74 0.00", "Rh 3.67 -0.06 0.00", "Rh -0.08 -0.11 -3.80", "Rh -0.08 -0.11 3.80", "Rh -3.85 -0.08 0.00", "Rh -0.08 -3.89 0.00"]}, "warnings_in_any_run_including_those_set_aside": {"cutoff_below_recommended": "The cutoff of 420 eV is below the recommended 500 eV."}, "run_times": ["a stretch of the search, which is many r²SCAN relaxations and elastic bands, in our DFT code, 2 runs (107 atoms): 1,326 to 6,087 s each on 16 vCPUs (AMD EPYC).", "r²SCAN single point, at the higher cutoff and on the finer mesh, in our DFT code, 5 runs (107 atoms): 346 to 427 s each on 16 vCPUs (AMD EPYC).", "r²SCAN relaxation and single point of a cell without the pair, in our DFT code, 3 runs (107 to 108 atoms): 448 to 477 s each on 16 vCPUs (AMD EPYC)."]}